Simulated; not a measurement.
{"formula": "PbMnI4", "space_group": "C2/m", "property": "magnetic ground state among collinear orders", "method": {"name": "r²SCAN+U+rVV10 (U = 1.7 eV on Mn)", "program": "dft", "known_error": "On oxides and halides with a U in our tests, it told rightly whether a magnet has a net moment or is an antiferromagnet in 158 of 184, missed measured ordered moments by 0.3 μB on average, and gave an order to 10 of 11 that really have none. Its competing phases and elements may have used any of our builds. Put on one zero, their energies agreed within 0.13 meV per atom in nine of ten, but about one magnetic run in fifty ended in another state."}, "notes": ["The moments are spins alone, and a site's is that within a sphere whose radius is about 0.4 of its atom's shortest bond.", "A label such as I1 counts that element's sites, in the structure's order.", "The values with spin–orbit coupling rest on a further run, with no atom moved and the spins started along c. All the others leave it out.", "In our tests on five chlorides and bromides, the gap in r²SCAN with a U was up to 1.5 eV too narrow.", "With spin–orbit coupling a gap in r²SCAN+U+rVV10 is usually too narrow, so it needn't be nearer the real one than the gap without."], "caution": "Some of these results are doubtful; see the notes after them.", "values": {"magnetic_order": "antiferromagnetic", "kind_of_order_is_decided_in_this_method": true, "net_moment_μB_per_formula_unit": 0.0, "site_moments_μB": {"Mn": [4.65, -4.65], "I1": [0.03, -0.03]}, "with_spin_orbit": {"sizes_of_spin_moments_μB": {"Mn": 4.64}}, "without_it_on_the_same_k_points": {"sizes_of_spin_moments_μB": {"Mn": 4.65}}, "list_of_orders": [{"order": "the ground state's order (spins opposed in none of the Mn–Mn pairs at 4.32 Å, all at 7.73 Å and all at 8.13 Å)", "energy_meV_per_magnetic_atom": -0.9}, {"order": "spins opposed in none of the Mn–Mn pairs at 4.32 Å, none at 7.73 Å and all at 8.13 Å", "energy_meV_per_magnetic_atom": -0.8}, {"order": "spins opposed in none of the Mn–Mn pairs at 4.32 Å, all at 7.73 Å and none at 8.13 Å", "energy_meV_per_magnetic_atom": -0.7}, {"order": "parallel spins", "energy_meV_per_magnetic_atom": 0}, {"order": "spins opposed in all of the Mn–Mn pairs at 4.32 Å, none at 7.73 Å and half at 8.13 Å", "energy_meV_per_magnetic_atom": 0.4}]}, "structure": {"cell": {"a": 15.674, "b": 4.316, "c": 7.731, "beta": 118}, "sites": [["Pb", "2a", 0, 0, 0], ["Mn", "2d", 0, 0.5, 0.5], ["I", "4i", 0.1228, 0, 0.7645], ["I", "4i", 0.3712, 0, 0.6772]], "relaxed_in": "r²SCAN+U+rVV10 (U = 1.7 eV on Mn)", "starting_structure": "a calculated one from the Alexandria database"}, "ground_state": {"method": "r²SCAN+U+rVV10", "program": "dft", "energy_above_hull_meV_per_atom": 21}, "notes_on_the_results": {"notes": ["By their coarse meshes of k-points, the list's energies can be several meV off.", "Spins are parallel out to 4.32 Å, and opposed in all of the Mn–Mn pairs at 7.73 Å and in all at 8.13 Å.", "This is the lowest state found from ten collinear starts. The list's distances and energies, per Mn, are from rougher runs with fewer k-points, on the structure relaxed from parallel spins. With the full k-points, and relaxed only where that promised a gain, this state lies 0.9 meV per Mn below parallel spins. Relaxing this order promised next to no gain, so its structure is the one to which the parallel start relaxed. The list leaves out further states, from +0.6 up."]}}